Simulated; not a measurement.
{"formula": "C24H32N6O2S4", "space_group": "P-1", "property": "relaxed structure and formation energy", "method": {"name": "r²SCAN+rVV10", "program": "dft", "known_error": "On molecular and organic crystals with hydrogen in our tests, none with a Hubbard U, it put 14 formation energies 0.1 eV per atom below their measured enthalpies, and made volumes 5% too small, on average. Its competing phases and elements may have used any of our builds. Put on one zero, their energies agreed within 0.13 meV per atom in nine of ten, but about one magnetic run in fifty ended in another state."}, "notes": ["The hull is built from a list of measured and predicted phases of these elements, in the same method. Most of those were relaxed by a learned potential and then loosely by DFT, which in a few left the potential's cell as it was.", "The formation energy leaves out zero-point energy, which matters with so much hydrogen, and in our tests those of compounds rich in N–H bonds lay 0.06 to 0.19 eV per atom below their measured enthalpies.", "The cohesive energy is relative to free atoms, and not to free molecules.", "An organic compound can lie far above the hull and still keep, since its bonds change only over high barriers.", "The groups are judged by their atoms' distances, and leave out bonds to metals.", "A label such as C1 counts that element's sites, in the structure's order.", "The formation energy is relative to graphite, H₂ molecules, O₂ molecules, N₂ molecules and orthorhombic S₈.", "Our list of phases has no other structure of this formula, so none was compared.", "In a crystal of molecules, the gap in r²SCAN+rVV10 was typically 35 to 45% narrower than by G₀W₀ in our tests."], "caution": "Some of these results are doubtful; see the notes after them.", "structure": {"cell": {"a": 6.011, "b": 9.668, "c": 11.893, "alpha": 97.26, "beta": 93.49, "gamma": 98.08}, "sites": [["C", "2i", 0.0967, 0.2399, 0.1449], ["C", "2i", 0.119, 0.3622, 0.0937], ["C", "2i", 0.0926, 0.0553, 0.5145], ["C", "2i", 0.1762, 0.9941, 0.1585], ["C", "2i", 0.188, 0.1225, 0.0989], ["C", "2i", 0.2332, 0.3685, -0.0041], ["C", "2i", 0.2293, 0.6576, 0.592], ["C", "2i", 0.2974, 0.1288, -0.001], ["C", "2i", 0.3205, 0.251, 0.9477], ["C", "2i", 0.3589, 0.5413, 0.7524], ["C", "2i", 0.3902, 0.3984, 0.3904], ["C", "2i", 0.4005, 0.8631, 0.3162], ["H", "2i", -0.0524, 0.5458, 0.8687], ["H", "2i", -0.0096, 0.765, 0.778], ["H", "2i", 0.0263, 0.9789, 0.2054], ["H", "2i", 0.0934, 0.1529, 0.4776], ["H", "2i", 0.0731, 0.5848, 0.5914], ["H", "2i", 0.2084, 0.7624, 0.6327], ["H", "2i", 0.1814, 0.898, 0.1003], ["H", "2i", 0.2544, 0.4652, 0.9581], ["H", "2i", 0.21, 0.4604, 0.7337], ["H", "2i", 0.3274, 0.6218, 0.8206], ["H", "2i", 0.2664, 0.6654, 0.5044], ["H", "2i", 0.2772, 0.4515, 0.3402], ["H", "2i", 0.4241, 0.2327, 0.5672], ["H", "2i", 0.3612, 0.0365, -0.0404], ["H", "2i", 0.4063, 0.2541, 0.8703], ["H", "2i", 0.5009, 0.4923, 0.7808], ["O", "2i", 0.3307, 0.3496, 0.477], ["N", "2i", 0.2552, 0.0359, 0.5847], ["N", "2i", 0.4095, 0.604, 0.6511], ["N", "2i", 0.4256, 0.1446, 0.6087], ["S", "2i", 0.1898, 0.7302, 0.2829], ["S", "2i", 0.4245, 0.0233, 0.2598]], "relaxed_in": "r²SCAN+rVV10", "before_relaxation": {"source": "a measured one from the Crystallography Open Database", "space_group": "P-1", "cell": {"a": 6.104, "b": 10.32, "c": 11.96, "alpha": 94.86, "beta": 94.08, "gamma": 99.87}, "sites": [["C", "2i", 0.0518, 0.2022, 0.1352], ["C", "2i", 0.0551, 0.3157, 0.0829], ["C", "2i", 0.0917, 0.0536, 0.5149], ["C", "2i", 0.1822, 0.9921, 0.1641], ["C", "2i", 0.1876, 0.117, 0.1083], ["C", "2i", 0.1956, 0.3445, 0.0026], ["C", "2i", 0.2372, 0.6549, 0.597], ["C", "2i", 0.3234, 0.1491, 0.0271], ["C", "2i", 0.3285, 0.2626, 0.9743], ["C", "2i", 0.3459, 0.5063, 0.7358], ["C", "2i", 0.3968, 0.3977, 0.3898], ["C", "2i", 0.4103, 0.8632, 0.3154], ["H", "2i", 0.0403, 0.6267, 0.897], ["H", "2i", 0.0463, 0.8161, 0.8098], ["H", "2i", 0.0494, 0.9743, 0.2043], ["H", "2i", 0.0958, 0.1333, 0.4835], ["H", "2i", 0.1167, 0.589, 0.5613], ["H", "2i", 0.1817, 0.7097, 0.6533], ["H", "2i", 0.1816, 0.918, 0.1085], ["H", "2i", 0.1978, 0.4219, 0.9677], ["H", "2i", 0.229, 0.4348, 0.7057], ["H", "2i", 0.2952, 0.5559, 0.7973], ["H", "2i", 0.3014, 0.7085, 0.5416], ["H", "2i", 0.313, 0.446, 0.352], ["H", "2i", 0.4153, 0.214, 0.5778], ["H", "2i", 0.4183, 0.0916, 0.0057], ["H", "2i", 0.4256, 0.2811, 0.9189], ["H", "2i", 0.4742, 0.4716, 0.7621], ["O", "2i", 0.331, 0.3357, 0.466], ["N", "2i", 0.2491, 0.037, 0.5852], ["N", "2i", 0.4049, 0.5915, 0.649], ["N", "2i", 0.4187, 0.143, 0.6102], ["S", "2i", 0.2048, 0.737, 0.2817], ["S", "2i", 0.4315, 0.0167, 0.2617]]}}, "values": {"formation_energy_eV_per_atom": -0.087, "energy_above_hull_meV_per_atom": 210, "cohesive_energy_eV_per_atom": 4.59, "band_gap_eV": 2.06, "gap_is_direct": true, "least_direct_gap_eV": 2.06, "density_g_per_cm3": 1.39, "volume_Å3_per_atom": 9.95, "magnetic_order": "none", "covalent_groups_of_non_metals_per_formula_unit": {"C18H18N4S4": 1, "C3H7NO": 2}, "dimensions_of_bonding": 0, "is_polar": false, "nearest_neighbours_Å": {"H–N": 1.04, "C–H": 1.08, "C–O": 1.24, "C–N": 1.3, "C–C": 1.39, "C–S": 1.66}, "neighbours": {"C1, C2, C6, C8 and C9": "1 H at 1.08 to 1.09 Å and 2 C at 1.39 to 1.40 Å (C–C–C 120 to 121°)", "C3": "1 H at 1.09 Å, 1 N at 1.30 Å and 1 C at 1.42 Å (N–C–C 118°)", "C4": "2 H at 1.09 Å (109° apart), 1 C at 1.50 Å and 1 S at 1.83 Å (C–C–S 106°)", "C5": "3 C (1 at 1.39, 1 at 1.40 and 1 at 1.50 Å)", "C7 and C10": "3 H at 1.09 Å and 1 N at 1.45 Å", "C11": "1 H at 1.10 Å, 1 O at 1.24 Å and 1 N at 1.33 Å (O–C–N 126°)", "C12": "1 N at 1.35 Å and 2 S at 1.66 and 1.76 Å", "H1, H2, H3, H4, H5, H6, H7, H8, H9, H10, H11, H12, H14, H15 and H16": "1 C at 1.08 to 1.10 Å", "H13": "1 N at 1.04 Å, facing 1 O at 1.78 Å (N–H···O 160°)", "O": "1 C at 1.24 Å", "N1": "1 C at 1.30 Å and 1 N at 1.35 Å (C–N–N 115°)", "N2": "3 C (1 at 1.33 and 2 at 1.45 Å)", "N3": "1 H at 1.04 Å, 1 C at 1.35 Å and 1 N at 1.35 Å (C–N–N 120°)", "S1": "1 C at 1.66 Å", "S2": "2 C at 1.76 and 1.83 Å (102° apart)"}, "lowest_mixture_of_other_formulas": [{"formula": "(NH4)2S", "space_group": "Fm-3m", "share_of_atoms": 0.445, "formation_energy_eV_per_atom": -0.377, "structure_is_from": "OQMD"}, {"formula": "C", "share_of_atoms": 0.338}, {"formula": "H2O", "space_group": "R-3", "share_of_atoms": 0.088, "formation_energy_eV_per_atom": -1.067, "structure_is_from": "the Materials Project"}, {"formula": "CH4", "space_group": "I-43m", "share_of_atoms": 0.073, "formation_energy_eV_per_atom": -0.258, "structure_is_from": "the Materials Project"}, {"formula": "(NH4)2S5", "space_group": "P2_1/c", "share_of_atoms": 0.055, "formation_energy_eV_per_atom": -0.3, "structure_is_from": "the Materials Project"}], "energy_above_that_mixture_meV_per_atom": 210}, "measured": ["The calculation began from the structure of COD 2012847 (Xu et al., Acta Crystallographica C, 2002, doi:10.1107/S0108270102011411)."], "notes_on_the_results": {"notes": ["DFT reaches this structure both by itself and after a learned potential has taken the relaxation's first steps. No distortion of lower symmetry was looked for, except any that an order of spins or orbitals brings, so the crystal may be unstable against one.", "The crystal's relaxation moved far from the starting structure.", "Its volume ends 8% smaller and its cell's b ends 6% shorter than in the measured structure from which it began. The calculation leaves out thermal and zero-point expansion.", "The strongest bonds, judged by their lengths, form separate C₁₈H₁₈N₄S₄ and C₃H₇ON groups, and the shortest contact between those is H–O at 1.78 Å. Between atoms other than H it is O–N at 2.77 Å.", "No moments survive from a start with parallel spins.", "The band gap is direct, at Γ. The valence bands are as high at the zone-boundary point k = (0, 0, 0.5), to within 0.01 eV. Here k is in the reciprocal axes of the conventional cell."]}, "run_times": {"relaxation_and_ground_state": ["The learned potential PET-MAD, first guess at the structure, which DFT may not use (68 atoms): 52 s on 4 vCPUs (AMD EPYC).", "r²SCAN+rVV10 single point, 2 runs (68 atoms, 16 k-points, spin-polarised): 18 to 21 s each on 16 vCPUs (AMD EPYC).", "r²SCAN+rVV10 relaxation, 5 runs (68 atoms): from 12 s (16 k-points, 2 steps) to 65 s (16 k-points, 22 steps) on 16 vCPUs, summing to 2.8 min.", "r²SCAN+rVV10 single point with band energies, 2 runs (68 atoms, 16 k-points): 17 s (bands at 29 k-points) and 30 s (bands at 86 k-points) on 16 vCPUs (AMD EPYC).", "Together these used 71 vCPU-minutes."]}}